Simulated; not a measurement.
{"formula": "La3ZnSn3", "space_group": "C2/m", "property": "magnetic ground state among collinear orders", "method": {"name": "r²SCAN", "program": "dft", "known_error": "On metals with no moment on V to Ni or in an f shell in our tests, it told rightly whether a magnet has a net moment or is an antiferromagnet in 4 of 7, gave moments to 7 of 18 that have no magnetic order, and made weak magnets' moments several times too large. Its competing phases and elements may have used any of our builds. Put on one zero, their energies agreed within 0.13 meV per atom in nine of ten, but about one magnetic run in fifty ended in another state."}, "notes": ["The moments are spins alone, and a site's is that within a sphere whose radius is about 0.4 of its atom's shortest bond.", "A label such as La1 counts that element's sites, in the structure's order.", "The values with spin–orbit coupling rest on a further run, with no atom moved and the spins started along c. All the others leave it out."], "caution": "Some of these results are doubtful; see the notes after them.", "structure": {"cell": {"a": 11.995, "b": 4.675, "c": 15.487, "beta": 108.88}, "sites": [["La", "4i", 0.0254, 0, 0.3851], ["La", "4i", 0.0998, 0, 0.9191], ["La", "4i", 0.2411, 0, 0.2303], ["Zn", "4i", 0.2751, 0, 0.6101], ["Sn", "4i", 0.3475, 0, 0.4519], ["Sn", "4i", 0.3772, 0, 0.9239], ["Sn", "4i", 0.4741, 0, 0.7662]], "relaxed_in": "r²SCAN", "starting_structure": "a calculated one from the Alexandria database"}, "values": {"magnetic_order": "ferromagnetic", "kind_of_order_is_decided_in_this_method": false, "net_moment_μB_per_formula_unit": 0.51, "magnetisation_T": 0.029, "site_moments_μB": {"La1": 0.09, "La3": 0.09}, "spin_polarisation_at_fermi_level_percent": -5, "with_spin_orbit": {"net_spin_moment_μB_per_formula_unit": 0.47}, "without_it_on_the_same_k_points": {"net_spin_moment_μB_per_formula_unit": 0.47}, "list_of_orders": [{"order": "parallel spins", "energy_meV_per_magnetic_atom": 0}, {"order": "no moments", "energy_meV_per_magnetic_atom": 10.8}]}, "ground_state": {"method": "r²SCAN", "program": "dft", "energy_above_hull_meV_per_atom": 48}, "notes_on_the_results": {"notes": ["By their coarse meshes of k-points, the list's energies can be several meV off.", "The polarisation is averaged over about 0.1 eV, and is negative since it favours the minority spin.", "The magnetic order is undecided, since a rougher run with opposed spins, which are slight within the atomic spheres, ended near or below parallel spins and wasn't followed up. The values are for the lowest of the other states. DFT often gives a metal weak moments that the real one lacks, so this one's may not be real.", "No state is clearly lower than this one, of those found from seven collinear starts. The list's distances and energies, per magnetic atom, are from rougher runs with fewer k-points, on the structure relaxed from parallel spins. With the two compared states relaxed and with the full k-points, the best other state lies 8.0 meV per magnetic atom higher. One rougher run, whose opposed spins are slight within the atomic spheres, ended 1.1 meV per magnetic atom above parallel spins, and isn't counted among the other states. So parallel spins may lead by less or not at all. The atoms that count as magnetic here are 2/3 of the La."]}}